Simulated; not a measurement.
{"formula": "TlInGa2F8", "space_group": "P-3m1", "property": "effective masses", "method": {"name": "r²SCAN without spin–orbit coupling or phonons, as the bare bands' conductivity masses, averaged over each edge's carriers at 300 K", "program": "The DFT code and BoltzTraP2 26.3.1", "known_error": "We have no test on bands as narrow as its holes', whose masses depend strongly on the functional, and whose real carriers often hop as small polarons, while in our tests the electrons' masses of 12 semiconductors were 8% off HSE06's."}, "notes": ["A carrier's mass is the harmonic mean over directions.", "The distance to the next band is the least at one k-point, among the states within 0.1 eV of the edge.", "Spin–orbit coupling on its heavy atoms can change the masses markedly.", "The remaining notes are on the crystal's structure and ground state.", "Without spin–orbit coupling, the gap in r²SCAN of a halide of Tl or Pb is typically about 10% too narrow."], "values": {"electron_mass_mₑ": 0.8, "electron_masses_by_direction_mₑ": {"in the ab plane": 0.77, "along c": 0.86}, "electron_density_of_states_mass_mₑ": 1.6, "effective_density_of_conduction_states_at_300_K_per_cm3": 5.3e+19, "conduction_bottom_at": "M", "distance_to_the_next_conduction_band_eV": 1.13, "hole_mass_mₑ": 5.1, "hole_masses_by_direction_mₑ": {"in the ab plane": 6.6, "along c": 3.5}, "hole_density_of_states_mass_mₑ": 7.4, "effective_density_of_valence_states_at_300_K_per_cm3": 5.1e+20, "valence_top_at": "K", "distance_to_the_next_valence_band_eV": 1.46}, "structure": {"cell": {"a": 6.014, "c": 8.5}, "sites": [["Tl", "1a", 0, 0, 0], ["In", "1b", 0, 0, 0.5], ["Ga", "2d", "1/3", "2/3", 0.1911], ["F", "2d", "1/3", "2/3", 0.9829], ["F", "6i", 0.1724, 0.8276, 0.2614]], "relaxed_in": "r²SCAN", "starting_structure": "a calculated one from the Alexandria database"}, "ground_state": {"method": "r²SCAN", "program": "dft", "energy_above_hull_meV_per_atom": 150, "magnetic_order": "none"}, "notes_on_the_results": {"notes": ["The remaining notes are on the crystal's structure and ground state.", "The crystal's relaxation began in space group P-3 with 12 atoms in the primitive cell, and ended within 0.03 Å of the higher symmetry of space group P-3m1."]}, "run_times": {"this_property": ["r²SCAN single point with band energies (12 atoms, 36 k-points, bands at 38 k-points): 16 s on 4 vCPUs (Intel Xeon).", "r²SCAN single point with band energies, 4 runs (12 atoms, 36 k-points): from 11 s (bands at 258 k-points) to 16 s (bands at 234 k-points) on 16 vCPUs (Intel Xeon), summing to 50 s.", "BoltzTraP2, band interpolation and Boltzmann transport (12 atoms, 3 bands, 498 irreducible k-points): 5 s on 4 vCPUs (AMD EPYC).", "Together these used 15 vCPU-minutes."]}}